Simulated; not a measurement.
{"formula": "TiO2", "space_group": "Pbca", "property": "thermal expansion", "method": {"name": "the quasi-harmonic approximation to first order (Grüneisen's relation), by finite displacements in r²SCAN", "program": "The DFT code for the forces and stresses, with our own scripts for the phonons and their sums", "known_error": "In our test of r²SCAN on 31 insulators without moments, mostly simple and all bonded in three dimensions, the mean coefficient near 300 K was typically 9% from the measured one, and nine in ten were within 20%, while the seven whose axes were compared, all uniaxial, were typically 1 × 10⁻⁶/K off along an axis and 4 at worst, which a crystal that expands more may exceed."}, "notes": ["The phonons are frozen waves at 4 special wavevectors, in supercells of up to 48 atoms, with the crystal pulled and pushed by up to 0.8%.", "The modes and the stiffness are kept as at 0 K, so above 300 K a real crystal's coefficient usually rises further than these do.", "The full quasi-harmonic approximation, which lets the crystal soften as it swells and here, as a simplification, takes each frequency as a straight line in the strain, tends to overshoot in insulators.", "The listed modes are at the volume of 0 K, and their Grüneisen parameters are for pressure from all sides. A single mode's is less sure than a group's, above all at a low frequency.", "Left out are defects, melting and other changes of phase, and any anharmonicity beyond the modes' shift with strain.", "A mean coefficient is over the directions, and at one temperature unless a range is named. The bulk moduli are Reuss's bound. Those at 0 and 300 K are the static lattice's at those temperatures' volumes, so they have only the softening that comes from swelling. The modes are grouped by frequency, and their Grüneisen parameters are weighted by heat capacity. Those, the thermal pressures and any compliances are at the volume of 0 K with zero-point motion, and the mean coefficient is the thermal pressure over three times the modulus there.", "Wavevectors q are in the reciprocal axes of the conventional cell.", "The remaining notes are on the crystal's structure and ground state.", "The gap in r²SCAN is typically 20 to 30% too narrow, by our tests."], "caution": "Some of these results are doubtful; see the notes after them.", "values": {"mean_linear_expansion_at_300_K_1e-6_per_K": 6.1, "expansion_by_axis_at_300_K_1e-6_per_K": {"a": 11.5, "b": 3.5, "c": 3.4}, "thermal_pressure_by_axis_at_300_K_MPa_per_K": {"a": 4.7, "b": 3.6, "c": 3.3}, "compliances_at_0_K_per_TPa": {"S11": 4.94, "S22": 5.31, "S33": 4.66, "S12": -2.11, "S13": -1.27, "S23": -1.7}, "mean_linear_expansion_by_temperature_1e-6_per_K": {"100 K": 2.2, "200 K": 4.7, "300 K": 6.1, "400 K": 6.9, "500 K": 7.3, "700 K": 7.7, "1000 K": 7.9, "1300 K": 8.0}, "mean_linear_expansion_from_300_to_1000_K_1e-6_per_K": 7.5, "fully_quasi_harmonic_expansion_at_300_K_1e-6_per_K": 6.3, "mean_gruneisen_parameter_at_300_K": 1.35, "mean_frequency_by_third_of_the_modes_cm-1": {"lowest": 193, "middle": 366, "highest": 604}, "gruneisen_parameter_by_third_of_the_modes": {"lowest": 1.3, "middle": 1.4, "highest": 1.4}, "part_of_mean_expansion_by_third_of_the_modes_1e-6_per_K": {"lowest": 2.4, "middle": 2.2, "highest": 1.5}, "thermal_pressure_at_300_K_MPa_per_K": 3.9, "zero_point_swelling_percent_of_volume": 0.67, "volume_at_300_K_Å3_per_atom": 10.83, "density_at_300_K_g_per_cm3": 4.08, "static_bulk_modulus_GPa": 216, "bulk_modulus_at_0_K_GPa": 210, "bulk_modulus_at_300_K_GPa": 207, "heat_capacity_at_constant_pressure_at_300_K_J_per_K_mol_atoms": 18.7, "specific_heat_at_300_K_J_per_g_K": 0.702, "calculated_wavevectors": [{"at": "q = (0, 1/2, 0)", "percent_of_zone": 25.0, "modes_as_cm-1_and_gruneisen_parameter": [[77, 3.8], [77, 3.8], [84, 1.4], [84, 1.4], [138, 5.8], [138, 5.8], [148, 1.3], [148, 1.3], [168, -0.3], [168, -0.3], [187, -1.41], [187, -1.41], [191, 0.87], [191, 0.87], [206, 1.31], [206, 1.31], [208, 3.22], [208, 3.22], [241, -0.93], [241, -0.93], [249, 0.75], [249, 0.75], [265, -0.15], [265, -0.15], [307, 1.23], [307, 1.23], [307, 0.61], [307, 0.61], [336, 1.54], [336, 1.54], [340, 1.86], [340, 1.86], [350, 1.53], [350, 1.53], [363, 0.69], [363, 0.69], [370, 0.95], [370, 0.95], [401, 1.11], [401, 1.11], [407, 1.44], [407, 1.44], [411, 1.74], [411, 1.74], [438, 1.66], [438, 1.66], [450, 0.82], [450, 0.82], [461, 1.39], [461, 1.39], [469, 2.17], [469, 2.17], [497, 1.08], [497, 1.08], [520, 0.81], [520, 0.81], [533, 2.07], [533, 2.07], [534, 1.7], [534, 1.7], [590, 1.39], [590, 1.39], [621, 1.06], [621, 1.06], [638, 1.23], [638, 1.23], [780, 1.46], [780, 1.46], [811, 1.18], [811, 1.18], [856, 1.29], [856, 1.29]]}, {"at": "q = (0, 1/2, 1/2)", "percent_of_zone": 25.0, "modes_as_cm-1_and_gruneisen_parameter": [[110, 2.4], [110, 2.4], [110, 2.4], [110, 2.4], [138, 1.5], [138, 1.5], [138, 1.5], [138, 1.5], [202, 2.21], [202, 2.21], [202, 2.21], [202, 2.21], [234, 0.28], [234, 0.28], [234, 0.28], [234, 0.28], [245, 0.67], [245, 0.67], [245, 0.67], [245, 0.67], [255, 1.71], [255, 1.71], [255, 1.71], [255, 1.71], [296, 1.3], [296, 1.3], [296, 1.3], [296, 1.3], [311, 0.53], [311, 0.53], [311, 0.53], [311, 0.53], [346, 1.03], [346, 1.03], [346, 1.03], [346, 1.03], [384, 2.17], [384, 2.17], [384, 2.17], [384, 2.17], [409, 1.55], [409, 1.55], [409, 1.55], [409, 1.55], [439, 1.37], [439, 1.37], [439, 1.37], [439, 1.37], [467, 1.13], [467, 1.13], [467, 1.13], [467, 1.13], [500, 1.34], [500, 1.34], [500, 1.34], [500, 1.34], [533, 1.66], [533, 1.66], [533, 1.66], [533, 1.66], [568, 1.27], [568, 1.27], [568, 1.27], [568, 1.27], [732, 1.41], [732, 1.41], [732, 1.41], [732, 1.41], [820, 1.29], [820, 1.29], [820, 1.29], [820, 1.29]]}, {"at": "q = (1/2, 1/2, 0)", "percent_of_zone": 25.0, "modes_as_cm-1_and_gruneisen_parameter": [[120, 2.5], [120, 2.5], [120, 2.5], [120, 2.5], [148, 1.8], [148, 1.8], [148, 1.8], [148, 1.8], [163, 1.9], [163, 1.9], [163, 1.9], [163, 1.9], [203, -0.63], [203, -0.63], [203, -0.63], [203, -0.63], [239, 0.49], [239, 0.49], [239, 0.49], [239, 0.49], [272, 0.26], [272, 0.26], [272, 0.26], [272, 0.26], [297, 1.94], [297, 1.94], [297, 1.94], [297, 1.94], [323, 1.13], [323, 1.13], [323, 1.13], [323, 1.13], [343, 1.9], [343, 1.9], [343, 1.9], [343, 1.9], [387, 1.56], [387, 1.56], [387, 1.56], [387, 1.56], [413, 1.36], [413, 1.36], [413, 1.36], [413, 1.36], [431, 1.82], [431, 1.82], [431, 1.82], [431, 1.82], [467, 1.13], [467, 1.13], [467, 1.13], [467, 1.13], [492, 1.42], [492, 1.42], [492, 1.42], [492, 1.42], [518, 1.68], [518, 1.68], [518, 1.68], [518, 1.68], [609, 1.07], [609, 1.07], [609, 1.07], [609, 1.07], [716, 1.2], [716, 1.2], [716, 1.2], [716, 1.2], [813, 1.38], [813, 1.38], [813, 1.38], [813, 1.38]]}, {"at": "q = (1/2, 1/2, 1/2)", "percent_of_zone": 25.0, "modes_as_cm-1_and_gruneisen_parameter": [[127, 2.3], [127, 2.3], [127, 2.3], [127, 2.3], [152, 2.1], [152, 2.1], [152, 2.1], [152, 2.1], [189, 1.17], [189, 1.17], [189, 1.17], [189, 1.17], [240, 0.0], [240, 0.0], [240, 0.0], [240, 0.0], [241, 0.75], [241, 0.75], [241, 0.75], [241, 0.75], [273, 1.09], [273, 1.09], [273, 1.09], [273, 1.09], [308, 0.38], [308, 0.38], [308, 0.38], [308, 0.38], [310, 1.59], [310, 1.59], [310, 1.59], [310, 1.59], [342, 0.82], [342, 0.82], [342, 0.82], [342, 0.82], [374, 2.77], [374, 2.77], [374, 2.77], [374, 2.77], [403, 1.82], [403, 1.82], [403, 1.82], [403, 1.82], [427, 1.31], [427, 1.31], [427, 1.31], [427, 1.31], [463, 1.89], [463, 1.89], [463, 1.89], [463, 1.89], [492, 1.16], [492, 1.16], [492, 1.16], [492, 1.16], [541, 1.15], [541, 1.15], [541, 1.15], [541, 1.15], [558, 1.43], [558, 1.43], [558, 1.43], [558, 1.43], [771, 1.22], [771, 1.22], [771, 1.22], [771, 1.22], [781, 1.41], [781, 1.41], [781, 1.41], [781, 1.41]]}]}, "measured": ["Measured on TiO2 (phase not stated): Grüneisen parameter 1.72.", "Measured on TiO2 (rutile, P42/mnm): Grüneisen parameter 1.72 (298 K, thermal, from Hill average bulk modulus, ultrasonic pulse).", "Measured on TiO2 (rutile, P42/mnm): Grüneisen parameter 1.657 (298 K, thermal, from Hill average bulk modulus, resonance).", "Measured on TiO2 (tetragonal): bulk modulus 215 GPa (single crystal, adiabatic, ultrasonic).", "Measured on TiO2 (phase not stated): bulk modulus 214 GPa (adiabatic).", "Measured on TiO2 (tetragonal): bulk modulus 206 GPa (polycrystal, 293 K, isotropic average from single-crystal data).", "Measured: density 4.14 g/cm³ (brookite).", "Measured: density 4.12 g/cm³ (brookite, X-ray).", "Measured: density 4.133 g/cm³ (brookite, 298 K, calculated from X-ray cell).", "Measured: heat capacity 53.7 J/(mol K) (brookite, 292 to 322 K).", "Measured: linear thermal expansion coefficient 11 10⁻⁶/K (brookite, polycrystal).", "Measured: volume 10.72 Å³/atom (diffraction)."], "structure": {"cell": {"a": 5.135, "b": 9.189, "c": 5.454}, "sites": [["Ti", "8c", 0.1382, 0.129, 0.0944], ["O", "8c", 0.0353, 0.7302, 0.11], ["O", "8c", 0.1829, 0.5103, 0.3511]], "relaxed_in": "r²SCAN", "starting_structure": "a measured one from the Crystallography Open Database"}, "ground_state": {"method": "r²SCAN", "program": "dft", "energy_above_hull_meV_per_atom": 0, "magnetic_order": "none"}, "notes_on_the_results": {"notes": ["As a check, a set that samples the zone more coarsely (2 special wavevectors, in supercells of up to 48 atoms) gives a mean coefficient of 6.0 × 10⁻⁶/K and a mean Grüneisen parameter of 1.33, both at 300 K. Along an axis the two sets' coefficients differ by up to 1.0 × 10⁻⁶/K. Both sets were chosen from the lattice alone, since none of the learned potentials could guide the choice.", "In the coarser set of wavevectors, the Grüneisen parameters of the groups of modes differ by up to 0.07, and their mean frequencies by up to 4%.", "Modes with a negative Grüneisen parameter cancel 3% of what the rest adds to the mean coefficient. In the coarser set that share is 5%.", "In DFT the crystal has no imaginary mode at the wavevectors that were calculated for these numbers, at the volume that it has at rest. But in the learned potentials PET-OMAD, PET-MAD and PET-OMat, which relax the structure in place of DFT, the crystal has imaginary modes of 79i, 111i and 94i cm⁻¹ at rest or under a slight strain. None of the distortions that DFT tried, which a separate search in learned potentials chose and which were frozen in with nothing relaxed, lowers its energy by as much as 0.3 meV per atom. If it has a very soft mode after all, so few wavevectors miss what that adds.", "A separate calculation of its harmonic spectrum, by frozen waves, found no imaginary mode at its own wavevectors."]}, "run_times": {"this_property": ["The learned potential PET-OMAD, relaxation, and quasi-harmonic phonons in supercells (24-atom unit cell): 8.2 min on 4 vCPUs (AMD EPYC).", "The learned potential PET-MAD, relaxation, and quasi-harmonic phonons in supercells (24-atom unit cell): 8.5 min on 4 vCPUs (Intel Xeon).", "The learned potential PET-OMat, relaxation, and quasi-harmonic phonons in supercells (24-atom unit cell): 6.2 min on 4 vCPUs (Intel Xeon).", "The learned potential PET-MAD, search for soft phonons and shears in small supercells, with nothing relaxed (24-atom unit cell, 8 irreducible q-points): 44 s on 4 vCPUs (Intel Xeon).", "The learned potential PET-OMat, search for soft phonons and shears in small supercells, with nothing relaxed (24-atom unit cell, 8 irreducible q-points): 33 s on 4 vCPUs (Intel Xeon).", "r²SCAN single point, 37 runs (24 atoms): from 19 s to 32 s (both of those: 90 k-points) on 4 vCPUs (AMD EPYC), summing to 16 min.", "r²SCAN single point, 218 runs: from 8 s (24 atoms, 150 k-points) to 35 s (48 atoms, 36 k-points) on 16 vCPUs (AMD EPYC), summing to 94 min.", "Together these used 28 vCPU-hours."]}}